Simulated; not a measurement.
{"material": "amorphous SiO₂/largely crystalline HfO₂ with an oxide layer of 50% Ho and 50% Lu", "family": "dipole layers between amorphous silica and largely crystalline hafnia", "design": {"dopant": "Lu", "codopant": "Ho", "share": 50}, "added_cations_1e14_per_cm2": {"Ho": 3.63, "Lu": 3.63}, "method": "Learned potentials made this structure. NEP89 quenched the two films, and PET-MAD relaxed them, and then, with every mass set to 25 u, melted the middle of the stack at 5000 K, held it at 3200 K for 4.5 ps, cooled it to 1400 K in 9 ps and then to 100 K, and relaxed it. r²SCAN in our DFT code at 500 eV (PAW, Γ point, dipole correction) then relaxed it for up to 12 steps, towards 0.12 eV/Å. Atoms tagged 0 stayed where the potentials put them, and those tagged 2 moved as one body. The undoped stacks' and crystalline oxides' values were calculated beforehand in our DFT code, with the same PAW files. A threshold shift is the vacuum step of a blank, which is the same stack with a layer of HfO₂, less this stack's. The learned potential is poor for open 4f shells, so it melted Y in place of Ho, and only the DFT relaxation tells the two apart. There Ho is trivalent, with its 4f electrons held in the core, so their levels are left out of the gap.", "check_against_measurements": "This method missed its check: for six elements, differences between mean shifts were 0.32 V off, where 0.25 was allowed and predicting no change gives 0.44. That supports a large change's direction, and not its size. The other quantities are unchecked. No measured shift was compared for Ho. No measured shift was compared for Lu.", "limits": "There is no silicon channel, gate metal or fixed charge, and the layer was put at the interface by hand. The potentials have no explicit long-range electrostatics. PET-MAD's energies favour large dipoles more than r²SCAN's do, so it probably exaggerates differences between layers. The slab's free faces can set its gap. The melt's height is fixed by an assumed volume for each oxide, which the added thickness mostly repeats.", "note": "This is one small glass. Its step scatters from glass to glass by 0.6 to 1.2 V, depending on the layer, so only the mean of many is a prediction. A state's shares are as our DFT code divides it among the atoms, and another division would give other shares.", "caution": "Some of these results are doubtful; see the notes after them.", "zero_of_the_shifts": "The blank only adds HfO₂ to HfO₂, which should shift nothing, yet its vacuum step lies 0.26 ± 0.05 V from that of the stack with no layer, for an unknown cause. So the zero of these shifts is unsure by about that much, and those from the blank were mostly more negative than the measured ones. This layer's mean shift is negative from the blank and positive from the stack with no layer, so the calculation doesn't show which way it moves a threshold.", "threshold_shift_of_all_cells_V": {"mean": -0.219, "standard_error": 0.072, "cells": 128, "mean_from_the_stack_with_no_layer": 0.046}, "r2SCAN": {"vacuum_step_hafnia_less_silica_eV": -1.611, "slab_gap_eV": 3.931, "highest_filled_state_shares": {"Si": 0.03, "O": 0.95, "Hf": 0.0, "Ho": 0.01, "Lu": 0.0}, "lowest_empty_state_shares": {"Si": 0.0, "O": 0.46, "Hf": 0.53, "Ho": 0.0, "Lu": 0.0}, "threshold_shift_V": -0.41, "largest_force_left_eV_per_angstrom": 0.071, "dopants": {"Ho": {"effective_coordination_number": 4.65, "oxygen_bond_angstrom": 2.227, "share_of_its_oxygens_on_Si": 0.72, "share_of_its_oxygens_on_Hf": 0.33}, "Lu": {"effective_coordination_number": 4.45, "oxygen_bond_angstrom": 2.166, "share_of_its_oxygens_on_Si": 0.53, "share_of_its_oxygens_on_Hf": 0.47}}, "Si_O_Si_bridges": 38, "oxygens_on_one_Si": 20, "O_O_bonds": 0}, "structure_from_the_learned_potentials": {"cell_angstrom": [10.5, 10.5, 29.0], "elements": "Si O O Si O O Si O O O O O O O O O O O Si Si O Si O O O O Si Si O O Si O O Si Si O Si O Si Si O O O O Si Si O O O O O O O Si Si O O O Si Si Si O O Si O O O Si O O O Si O Hf Hf O Hf O O O Hf O O Hf O O O O O O Hf Hf Hf O O O O Hf O Hf Hf O O Hf Hf O O Hf O Hf Hf O Hf O Hf O Hf O O O O O Hf O O Hf O O O Hf O O O O O O O O O O O Hf O Hf O Ho Lu Lu O Ho Ho O O O O O O O Ho O O Lu Lu O", "tags": "11011001011100100110111101100100010001010000011110010010001101101000101011122212211221222112121122221112122112222112111122112212112121122122111211111111111111111111", "positions_angstrom": [[3.969, 9.655, 11.399], [3.518, 6.6, 9.763], [6.627, 9.704, 5.327], [8.664, 5.621, 16.367], [9.934, 6.583, 12.013], [6.718, 4.893, 7.521], [4.509, 2.993, 8.234], [5.882, 2.901, 9.078], [7.6, 8.615, 7.619], [2.615, 10.436, 11.874], [2.547, 9.758, 16.01], [6.619, 8.017, 10.072], [5.556, 5.339, 5.184], [1.045, 4.351, 5.845], [4.061, 9.772, 9.79], [8.348, 3.036, 8.184], [1.243, 9.675, 5.458], [7.43, 4.648, 10.161], [3.074, 8.35, 15.325], [0.204, 8.68, 6.235], [7.234, 0.091, 9.574], [5.308, 1.17, 13.224], [5.172, 10.488, 12.092], [6.911, 2.867, 15.934], [4.457, 6.346, 7.304], [7.088, 5.497, 15.843], [3.534, 6.557, 11.386], [7.862, 9.688, 6.404], [9.864, 2.401, 6.148], [0.523, 4.579, 10.38], [4.021, 10.445, 8.344], [7.293, 3.114, 5.736], [2.915, 6.08, 5.211], [0.568, 3.03, 9.774], [3.371, 5.82, 8.366], [4.822, 3.277, 6.655], [7.117, 3.914, 8.765], [9.026, 8.779, 9.847], [1.555, 5.878, 6.1], [0.6, 6.103, 10.968], [3.652, 4.265, 8.784], [3.831, 10.454, 5.223], [1.917, 5.953, 7.682], [3.85, 1.557, 8.433], [6.113, 4.17, 6.182], [1.323, 0.638, 11.201], [1.976, 6.251, 11.833], [4.459, 8.784, 14.59], [5.581, 2.606, 12.49], [1.891, 1.73, 6.076], [5.171, 9.845, 7.362], [1.735, 2.098, 10.557], [8.015, 0.734, 6.893], [0.844, 2.901, 6.581], [6.033, 4.199, 16.085], [9.223, 9.119, 5.726], [2.683, 10.059, 7.508], [0.941, 3.118, 8.194], [0.099, 8.739, 9.408], [7.441, 9.054, 9.184], [2.395, 0.167, 6.022], [3.96, 8.082, 11.826], [6.955, 6.29, 12.962], [8.362, 2.306, 6.714], [0.756, 10.015, 10.164], [4.749, 7.971, 5.305], [0.517, 7.113, 5.843], [4.431, 6.442, 5.689], [0.638, 7.275, 9.831], [0.293, 8.938, 7.842], [9.771, 2.18, 10.114], [5.069, 9.499, 5.763], [10.124, 7.341, 20.148], [8.497, 2.123, 16.976], [8.118, 9.967, 14.66], [3.687, 9.037, 21.997], [4.804, 7.288, 22.285], [6.169, 0.285, 23.758], [2.568, 8.506, 19.211], [3.686, 5.542, 21.997], [4.802, 0.287, 22.283], [8.179, 9.683, 12.62], [4.383, 5.398, 12.143], [7.468, 9.031, 23.386], [3.687, 2.039, 21.995], [5.393, 9.34, 17.406], [8.937, 5.534, 21.997], [6.214, 2.031, 21.799], [8.612, 0.281, 23.808], [3.887, 6.172, 19.442], [7.326, 8.623, 17.62], [2.219, 9.035, 23.39], [9.519, 5.611, 19.128], [3.363, 3.789, 23.809], [6.088, 7.183, 18.582], [4.819, 3.621, 20.174], [8.612, 3.78, 23.807], [4.802, 3.79, 22.283], [8.617, 7.283, 23.814], [7.464, 2.03, 23.384], [4.159, 7.898, 18.246], [9.577, 1.481, 15.078], [2.043, 7.544, 14.435], [2.216, 2.038, 23.385], [2.16, 5.21, 19.9], [0.92, 3.788, 23.759], [8.939, 9.031, 21.996], [0.728, 9.069, 19.586], [9.991, 9.16, 14.815], [10.056, 7.283, 22.289], [10.052, 3.782, 22.284], [0.968, 9.026, 21.806], [7.467, 5.532, 23.386], [10.098, 0.325, 20.205], [7.134, 0.756, 20.084], [3.368, 7.29, 23.816], [0.591, 2.01, 19.536], [7.719, 5.008, 19.578], [5.141, 0.526, 20.093], [7.596, 2.013, 18.746], [6.215, 9.029, 21.802], [6.175, 7.283, 23.759], [3.814, 1.883, 19.256], [4.971, 4.565, 14.893], [6.17, 3.786, 23.757], [2.216, 5.538, 23.389], [2.135, 0.733, 19.398], [0.964, 2.031, 21.801], [3.978, 1.508, 14.112], [10.233, 2.481, 13.492], [6.215, 5.533, 21.801], [1.005, 5.717, 18.524], [0.965, 5.532, 21.803], [10.251, 3.87, 20.139], [8.084, 0.061, 16.672], [3.363, 0.289, 23.808], [8.936, 2.03, 21.993], [5.436, 4.422, 17.55], [0.925, 7.282, 23.764], [0.921, 0.287, 23.759], [8.667, 6.819, 17.515], [5.832, 5.183, 19.314], [8.527, 2.954, 12.59], [10.053, 0.282, 22.284], [1.407, 3.448, 13.644], [3.556, 3.64, 13.431], [0.454, 10.416, 16.331], [0.087, 7.274, 14.037], [7.234, 8.348, 15.418], [7.943, 7.697, 11.677], [8.392, 0.967, 11.13], [6.361, 0.598, 14.333], [7.644, 9.597, 19.272], [0.164, 0.897, 12.343], [9.05, 4.284, 17.235], [10.497, 9.16, 17.824], [2.288, 3.313, 19.425], [3.652, 7.27, 16.456], [5.7, 6.908, 14.584], [10.419, 1.715, 17.666], [4.174, 1.668, 17.412], [6.876, 4.317, 12.124], [4.615, 0.285, 15.93], [9.627, 5.857, 15.132]]}, "structure_after_r2SCAN": {"cell_angstrom": [10.5, 10.5, 29.0], "elements": "Si O O Si O O Si O O O O O O O O O O O Si Si O Si O O O O Si Si O O Si O O Si Si O Si O Si Si O O O O Si Si O O O O O O O Si Si O O O Si Si Si O O Si O O O Si O O O Si O Hf Hf O Hf O O O Hf O O Hf O O O O O O Hf Hf Hf O O O O Hf O Hf Hf O O Hf Hf O O Hf O Hf Hf O Hf O Hf O Hf O O O O O Hf O O Hf O O O Hf O O O O O O O O O O O Hf O Hf O Ho Lu Lu O Ho Ho O O O O O O O Ho O O Lu Lu O", "tags": "11011001011100100110111101100100010001010000011110010010001101101000101011122212211221222112121122221112122112222112111122112212112121122122111211111111111111111111", "positions_angstrom": [[3.999, 9.556, 11.373], [3.431, 6.53, 9.811], [6.627, 9.704, 5.327], [8.899, 5.251, 16.206], [9.806, 6.35, 11.895], [6.718, 4.893, 7.521], [4.509, 2.993, 8.234], [5.878, 2.917, 9.088], [7.6, 8.615, 7.619], [2.65, 10.333, 11.873], [2.736, 9.395, 16.02], [6.564, 7.964, 10.022], [5.556, 5.339, 5.184], [1.045, 4.351, 5.845], [4.06, 9.73, 9.768], [8.348, 3.036, 8.184], [1.243, 9.675, 5.458], [7.473, 4.643, 10.157], [3.257, 7.972, 15.364], [0.204, 8.68, 6.235], [7.263, 0.046, 9.607], [5.429, 0.986, 13.212], [5.227, 10.347, 12.058], [7.1, 2.546, 15.888], [4.457, 6.346, 7.304], [7.295, 5.151, 15.783], [3.424, 6.493, 11.441], [7.862, 9.688, 6.404], [9.864, 2.401, 6.148], [0.605, 4.45, 10.4], [4.021, 10.445, 8.344], [7.293, 3.114, 5.736], [2.915, 6.08, 5.211], [0.599, 2.912, 9.761], [3.371, 5.82, 8.366], [4.822, 3.277, 6.655], [7.117, 3.914, 8.765], [8.993, 8.681, 9.833], [1.555, 5.878, 6.1], [0.531, 5.993, 10.89], [3.652, 4.265, 8.784], [3.831, 10.454, 5.223], [1.917, 5.953, 7.682], [3.85, 1.557, 8.433], [6.113, 4.17, 6.182], [1.365, 0.513, 11.179], [1.81, 6.354, 11.862], [4.605, 8.422, 14.568], [5.665, 2.446, 12.5], [1.891, 1.73, 6.076], [5.171, 9.845, 7.362], [1.768, 1.949, 10.493], [8.015, 0.734, 6.893], [0.844, 2.901, 6.581], [6.222, 3.877, 16.051], [9.223, 9.119, 5.726], [2.683, 10.059, 7.508], [0.941, 3.118, 8.194], [0.059, 8.635, 9.386], [7.417, 9.015, 9.186], [2.395, 0.167, 6.022], [3.938, 7.999, 11.818], [6.934, 6.04, 12.893], [8.362, 2.306, 6.714], [0.726, 9.868, 10.209], [4.749, 7.971, 5.305], [0.517, 7.113, 5.843], [4.431, 6.442, 5.689], [0.552, 7.136, 9.733], [0.293, 8.938, 7.842], [9.8, 2.056, 10.068], [5.069, 9.499, 5.763], [10.304, 6.819, 20.012], [8.689, 1.735, 16.881], [8.272, 9.632, 14.55], [3.889, 8.493, 21.865], [5.006, 6.745, 22.154], [6.371, -0.258, 23.626], [2.72, 8.074, 19.044], [3.887, 4.998, 21.866], [5.004, -0.256, 22.151], [8.256, 9.39, 12.529], [4.159, 5.297, 12.237], [7.67, 8.487, 23.255], [3.889, 1.496, 21.864], [5.66, 9.008, 17.342], [9.139, 4.991, 21.866], [6.415, 1.488, 21.668], [8.814, -0.262, 23.677], [4.28, 5.966, 19.613], [7.609, 8.225, 17.507], [2.421, 8.492, 23.259], [9.828, 5.077, 18.943], [3.565, 3.245, 23.678], [6.385, 6.787, 18.406], [5.023, 3.229, 20.054], [8.814, 3.236, 23.676], [5.004, 3.246, 22.152], [8.819, 6.739, 23.683], [7.666, 1.487, 23.252], [4.453, 7.608, 18.238], [9.736, 1.182, 15.01], [2.188, 7.138, 14.554], [2.418, 1.494, 23.254], [2.566, 4.782, 19.881], [1.122, 3.244, 23.628], [9.14, 8.487, 21.865], [0.861, 8.524, 19.443], [10.157, 8.841, 14.659], [10.258, 6.739, 22.157], [10.254, 3.239, 22.152], [1.169, 8.482, 21.674], [7.669, 4.988, 23.255], [10.351, -0.188, 20.081], [7.344, 0.319, 19.967], [3.57, 6.746, 23.685], [0.841, 1.519, 19.432], [7.996, 4.626, 19.428], [5.347, 0.035, 19.958], [7.754, 1.589, 18.639], [6.417, 8.485, 21.67], [6.377, 6.739, 23.628], [4.053, 1.467, 19.168], [5.141, 4.292, 14.89], [6.372, 3.242, 23.626], [2.418, 4.994, 23.258], [2.408, 0.318, 19.228], [1.165, 1.488, 21.67], [4.128, 1.295, 14.143], [10.333, 2.324, 13.514], [6.416, 4.989, 21.67], [1.372, 5.274, 18.538], [1.167, 4.988, 21.672], [10.385, 3.313, 19.996], [8.294, -0.299, 16.563], [3.564, -0.255, 23.676], [9.138, 1.486, 21.862], [5.622, 4.099, 17.514], [1.127, 6.738, 23.633], [1.123, -0.256, 23.627], [8.98, 6.419, 17.359], [6.114, 4.842, 19.265], [8.628, 2.701, 12.554], [10.254, -0.262, 22.152], [1.538, 3.235, 13.602], [3.676, 3.451, 13.469], [0.615, 10.02, 16.239], [0.287, 6.957, 13.861], [7.425, 8.0, 15.309], [7.868, 7.452, 11.579], [8.561, 0.73, 11.129], [6.515, 0.336, 14.253], [7.908, 9.173, 19.173], [0.222, 0.774, 12.324], [9.348, 3.904, 17.049], [10.619, 8.71, 17.683], [2.51, 2.882, 19.43], [3.929, 6.921, 16.478], [5.845, 6.578, 14.621], [10.604, 1.288, 17.576], [4.435, 1.337, 17.328], [7.045, 4.068, 12.108], [4.799, -0.066, 15.854], [9.77, 5.466, 14.889]]}, "notes_on_the_results": {"known_limit": "Where our DFT code holds a lanthanide's 4f shell in the core, it uses pslibrary's PAW files with an added f projector. That projector was set by agreement with VASP, so a repeat in VASP isn't wholly independent. "}, "run_times": ["melt and quench of 2 cells with the learned potential PET-MAD, 64 runs (164 atoms): 3,390 to 8,119 s each on 4 vCPUs (AMD EPYC).", "r²SCAN relaxation in our DFT code, 128 runs (164 atoms): 139 to 1,400 s each on 16 vCPUs (AMD EPYC, Intel Xeon).", "HSE06 single point in our DFT code, 4 runs (164 atoms): 642 to 1,086 s each on 16 vCPUs (AMD EPYC, Intel Xeon)."]}